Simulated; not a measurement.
{"material": "amorphous Al₀.₆Sr₀.₄O₁.₃ on GaN", "family": "amorphous insulators on GaN and silicon carbide", "design": {"channel": "GaN", "host": "Al", "guest": "Sr", "share": 0.4, "nitrogen": 0}, "what": "one periodic stack of amorphous Al₀.₆Sr₀.₄O₁.₃ and GaN(0001), with two interfaces", "formula": "Al32Ga120Sr21H18N120O78", "method": "Quenched from the melt with the learned potential PET-MAD, and partly relaxed in r²SCAN with the channel's inner planes held. The barriers use this stack's line-up, HSE06 edges for the channel, and dielectric-dependent PBE0 edges for the vibrating glass. The channel is two mirrored halves, whose backs are capped with hydrogen and face each other across a gap.", "check_against_measurements": {"summary": "Barriers for holes were compared with 18 photoemission values from three groups, mostly of simple oxides on GaN. A change of insulator within one group's values was 0.63 eV off, against 1.03 eV for predicting no change, but among the metal oxides alone it was hardly better than predicting no change. Barriers for electrons failed the same check (1.6 eV off, no better than no change), and oxynitrides, the interface's own dipole and the other properties are unchecked.", "properties": {"barrier for holes": {"bar": "missed, with an error in a change of 0.63 eV, where 0.5 was allowed and predicting no change gives 1.03", "least_change_taken_as_resolved": "0.65 eV"}}, "failed": {"barrier for electrons": "an error in a change of 1.63 eV, against a bar of 0.50 and 1.60 for predicting no change"}}, "caveats": ["The hybrid's gaps of these glasses can miss those of real films by about 2 eV either way. Silica's is 9.9 eV against a measured 8.9 (Afanas'ev and Stesmans, 2000), and MgO's barriers on GaN are 2.3 eV for holes and 0.1 for electrons, against a measured 1.2 and 2.8 (Supardan and colleagues, 2019)."], "caution": "Some of these results are doubtful; see the notes after them.", "against_photoemission": "This very pair wasn't compared. In the check's Al₂O₃ on GaN, the insulator's conduction edge over the channel's valence edge is 0.13 eV above the median of 3 series of measurements (whose values span 0.8 eV), and the barrier for holes is within 0.1 eV of the median of 2 series of measurements (whose values span 0.8 eV). In the check's Al₀.₆₄Ti₀.₃₆O₁.₆₈ on GaN, the insulator's conduction edge over the channel's valence edge is 1.55 eV above one group's measured value, and the barrier for holes is 0.66 eV above one group's measured value. This design may miss by another amount.", "quench_ps": 13.8, "barriers_ev": {"electrons": 2.395, "holes": 0.609}, "r2scan_gap_at_one_k_point_ev": 1.591, "largest_force_left_ev_angstrom": 0.088, "structure_from_learned_potential": {"lattice_angstrom": [[9.567, 5.524, 0.0], [-9.567, 5.524, 0.0], [0.0, 0.0, 49.022]], "sites_fractional": [["Ga", 0.9969, 0.4962, 0.5725], ["Ga", 0.168, 0.837, 0.5718], ["Ga", 0.9974, 0.9957, 0.5731], ["Ga", 0.1661, 0.3334, 0.5697], ["Ga", 0.331, 0.6646, 0.5693], ["Ga", 0.3359, 0.1686, 0.5706], ["Ga", 0.4968, 0.498, 0.5702], ["Ga", 0.6662, 0.835, 0.5733], ["Ga", 0.4964, 0.9981, 0.5736], ["Ga", 0.6665, 0.3359, 0.572], ["Ga", 0.8364, 0.6652, 0.5733], ["Ga", 0.8349, 0.1647, 0.5717], ["N", 0.1613, 0.6664, 0.5598], ["N", 0.3335, 0.0007, 0.5584], ["N", 0.1643, 0.1628, 0.5601], ["N", 0.3325, 0.4976, 0.5568], ["N", 0.5006, 0.8349, 0.5592], ["N", 0.5014, 0.3337, 0.5579], ["N", 0.6685, 0.667, 0.5611], ["N", 0.834, 0.9984, 0.559], ["N", 0.6664, 0.1664, 0.5611], ["N", 0.8333, 0.4999, 0.5591], ["N", 0.9986, 0.8322, 0.5594], ["N", 0.9983, 0.3326, 0.5584], ["Ga", 0.1652, 0.6666, 0.5194], ["Ga", 0.3336, 0.9998, 0.519], ["Ga", 0.1661, 0.1655, 0.5194], ["Ga", 0.3334, 0.4996, 0.518], ["Ga", 0.5008, 0.8343, 0.5194], ["Ga", 0.5006, 0.3335, 0.5186], ["Ga", 0.6675, 0.6675, 0.5199], ["Ga", 0.8337, 0.9997, 0.5194], ["Ga", 0.6664, 0.1663, 0.52], ["Ga", 0.8335, 0.5003, 0.5193], ["Ga", 0.9996, 0.8332, 0.5194], ["Ga", 0.9995, 0.3336, 0.5189], ["N", 0.0, 0.5, 0.5063], ["N", 0.1667, 0.8333, 0.5063], ["N", 0.0, 0.0, 0.5063], ["N", 0.1667, 0.3333, 0.5063], ["N", 0.3333, 0.6667, 0.5063], ["N", 0.3333, 0.1667, 0.5063], ["N", 0.5, 0.5, 0.5063], ["N", 0.6667, 0.8333, 0.5063], ["N", 0.5, 0.0, 0.5063], ["N", 0.6667, 0.3333, 0.5063], ["N", 0.8333, 0.6667, 0.5063], ["N", 0.8333, 0.1667, 0.5063], ["Ga", 0.0, 0.5, 0.4664], ["Ga", 0.1667, 0.8333, 0.4664], ["Ga", 0.0, 0.0, 0.4664], ["Ga", 0.1667, 0.3333, 0.4664], ["Ga", 0.3333, 0.6667, 0.4664], ["Ga", 0.3333, 0.1667, 0.4664], ["Ga", 0.5, 0.5, 0.4664], ["Ga", 0.6667, 0.8333, 0.4664], ["Ga", 0.5, 0.0, 0.4664], ["Ga", 0.6667, 0.3333, 0.4664], ["Ga", 0.8333, 0.6667, 0.4664], ["Ga", 0.8333, 0.1667, 0.4664], ["N", 0.1667, 0.6667, 0.4533], ["N", 0.3333, 1.0, 0.4533], ["N", 0.1667, 0.1667, 0.4533], ["N", 0.3333, 0.5, 0.4533], ["N", 0.5, 0.8333, 0.4533], ["N", 0.5, 0.3333, 0.4533], ["N", 0.6667, 0.6667, 0.4533], ["N", 0.8333, 1.0, 0.4533], ["N", 0.6667, 0.1667, 0.4533], ["N", 0.8333, 0.5, 0.4533], ["N", 0.0, 0.8333, 0.4533], ["N", 1.0, 0.3333, 0.4533], ["Ga", 0.1667, 0.6667, 0.4134], ["Ga", 0.3333, 1.0, 0.4134], ["Ga", 0.1667, 0.1667, 0.4134], ["Ga", 0.3333, 0.5, 0.4134], ["Ga", 0.5, 0.8333, 0.4134], ["Ga", 0.5, 0.3333, 0.4134], ["Ga", 0.6667, 0.6667, 0.4134], ["Ga", 0.8333, 1.0, 0.4134], ["Ga", 0.6667, 0.1667, 0.4134], ["Ga", 0.8333, 0.5, 0.4134], ["Ga", 0.0, 0.8333, 0.4134], ["Ga", 1.0, 0.3333, 0.4134], ["N", 0.0, 0.5, 0.4003], ["N", 0.1667, 0.8333, 0.4003], ["N", 0.0, 0.0, 0.4003], ["N", 0.1667, 0.3333, 0.4003], ["N", 0.3333, 0.6667, 0.4003], ["N", 0.3333, 0.1667, 0.4003], ["N", 0.5, 0.5, 0.4003], ["N", 0.6667, 0.8333, 0.4003], ["N", 0.5, 0.0, 0.4003], ["N", 0.6667, 0.3333, 0.4003], ["N", 0.8333, 0.6667, 0.4003], ["N", 0.8333, 0.1667, 0.4003], ["Ga", 0.0, 0.5, 0.3604], ["Ga", 0.1667, 0.8333, 0.3604], ["Ga", 0.0, 0.0, 0.3604], ["Ga", 0.1667, 0.3333, 0.3604], ["Ga", 0.3333, 0.6667, 0.3604], ["Ga", 0.3333, 0.1667, 0.3604], ["Ga", 0.5, 0.5, 0.3604], ["Ga", 0.6667, 0.8333, 0.3604], ["Ga", 0.5, 0.0, 0.3604], ["Ga", 0.6667, 0.3333, 0.3604], ["Ga", 0.8333, 0.6667, 0.3604], ["Ga", 0.8333, 0.1667, 0.3604], ["N", 0.1667, 0.6667, 0.3474], ["N", 0.3333, 1.0, 0.3474], ["N", 0.1667, 0.1667, 0.3474], ["N", 0.3333, 0.5, 0.3474], ["N", 0.5, 0.8333, 0.3474], ["N", 0.5, 0.3333, 0.3474], ["N", 0.6667, 0.6667, 0.3474], ["N", 0.8333, 1.0, 0.3474], ["N", 0.6667, 0.1667, 0.3474], ["N", 0.8333, 0.5, 0.3474], ["N", 0.0, 0.8333, 0.3474], ["N", 1.0, 0.3333, 0.3474], ["H", 0.3333, 1.0, 0.3266], ["H", 0.1667, 0.1667, 0.3266], ["H", 0.3333, 0.5, 0.3266], ["H", 0.5, 0.8333, 0.3266], ["H", 0.6667, 0.6667, 0.3266], ["H", 0.6667, 0.1667, 0.3266], ["H", 0.8333, 0.5, 0.3266], ["H", 0.0, 0.8333, 0.3266], ["H", 1.0, 0.3333, 0.3266], ["Ga", 0.9975, 0.5021, 0.9983], ["Ga", 0.1673, 0.8327, 0.001], ["Ga", 0.9995, 0.9999, 0.0077], ["Ga", 0.1635, 0.3312, 0.9987], ["Ga", 0.3323, 0.6665, 0.001], ["Ga", 0.3339, 0.1651, 0.0003], ["Ga", 0.4975, 0.4999, 0.9986], ["Ga", 0.665, 0.8331, 0.9998], ["Ga", 0.4986, 0.998, 0.9985], ["Ga", 0.662, 0.3335, 0.9996], ["Ga", 0.8289, 0.6659, 0.0012], ["Ga", 0.832, 0.1773, 0.9966], ["N", 0.1629, 0.6635, 0.0132], ["N", 0.3334, 0.9985, 0.0132], ["N", 0.1676, 0.166, 0.0136], ["N", 0.3313, 0.4972, 0.0127], ["N", 0.5004, 0.8345, 0.0139], ["N", 0.4986, 0.3351, 0.0132], ["N", 0.6627, 0.666, 0.0131], ["N", 0.8334, 0.0067, 0.0112], ["N", 0.6636, 0.1668, 0.0119], ["N", 0.8303, 0.4983, 0.0129], ["N", 0.9986, 0.8326, 0.0145], ["N", 0.9984, 0.3367, 0.0122], ["Ga", 0.1658, 0.6653, 0.0529], ["Ga", 0.3343, 0.0001, 0.0528], ["Ga", 0.1691, 0.169, 0.0537], ["Ga", 0.3336, 0.4997, 0.0525], ["Ga", 0.4996, 0.8337, 0.0529], ["Ga", 0.5007, 0.3344, 0.0528], ["Ga", 0.6655, 0.6661, 0.0528], ["Ga", 0.831, 0.0013, 0.053], ["Ga", 0.6661, 0.1665, 0.0521], ["Ga", 0.8332, 0.4989, 0.0527], ["Ga", 0.0002, 0.8317, 0.0542], ["Ga", 0.9998, 0.3342, 0.052], ["N", 0.0, 0.5, 0.066], ["N", 0.1667, 0.8333, 0.066], ["N", 0.0, 0.0, 0.066], ["N", 0.1667, 0.3333, 0.066], ["N", 0.3333, 0.6667, 0.066], ["N", 0.3333, 0.1667, 0.066], ["N", 0.5, 0.5, 0.066], ["N", 0.6667, 0.8333, 0.066], ["N", 0.5, 0.0, 0.066], ["N", 0.6667, 0.3333, 0.066], ["N", 0.8333, 0.6667, 0.066], ["N", 0.8333, 0.1667, 0.066], ["Ga", 0.0, 0.5, 0.106], ["Ga", 0.1667, 0.8333, 0.106], ["Ga", 0.0, 0.0, 0.106], ["Ga", 0.1667, 0.3333, 0.106], ["Ga", 0.3333, 0.6667, 0.106], ["Ga", 0.3333, 0.1667, 0.106], ["Ga", 0.5, 0.5, 0.106], ["Ga", 0.6667, 0.8333, 0.106], ["Ga", 0.5, 0.0, 0.106], ["Ga", 0.6667, 0.3333, 0.106], ["Ga", 0.8333, 0.6667, 0.106], ["Ga", 0.8333, 0.1667, 0.106], ["N", 0.1667, 0.6667, 0.119], ["N", 0.3333, 1.0, 0.119], ["N", 0.1667, 0.1667, 0.119], ["N", 0.3333, 0.5, 0.119], ["N", 0.5, 0.8333, 0.119], ["N", 0.5, 0.3333, 0.119], ["N", 0.6667, 0.6667, 0.119], ["N", 0.8333, 1.0, 0.119], ["N", 0.6667, 0.1667, 0.119], ["N", 0.8333, 0.5, 0.119], ["N", 0.0, 0.8333, 0.119], ["N", 1.0, 0.3333, 0.119], ["Ga", 0.1667, 0.6667, 0.1589], ["Ga", 0.3333, 1.0, 0.1589], ["Ga", 0.1667, 0.1667, 0.1589], ["Ga", 0.3333, 0.5, 0.1589], ["Ga", 0.5, 0.8333, 0.1589], ["Ga", 0.5, 0.3333, 0.1589], ["Ga", 0.6667, 0.6667, 0.1589], ["Ga", 0.8333, 1.0, 0.1589], ["Ga", 0.6667, 0.1667, 0.1589], ["Ga", 0.8333, 0.5, 0.1589], ["Ga", 0.0, 0.8333, 0.1589], ["Ga", 1.0, 0.3333, 0.1589], ["N", 0.0, 0.5, 0.172], ["N", 0.1667, 0.8333, 0.172], ["N", 0.0, 0.0, 0.172], ["N", 0.1667, 0.3333, 0.172], ["N", 0.3333, 0.6667, 0.172], ["N", 0.3333, 0.1667, 0.172], ["N", 0.5, 0.5, 0.172], ["N", 0.6667, 0.8333, 0.172], ["N", 0.5, 0.0, 0.172], ["N", 0.6667, 0.3333, 0.172], ["N", 0.8333, 0.6667, 0.172], ["N", 0.8333, 0.1667, 0.172], ["Ga", 0.0, 0.5, 0.2119], ["Ga", 0.1667, 0.8333, 0.2119], ["Ga", 0.0, 0.0, 0.2119], ["Ga", 0.1667, 0.3333, 0.2119], ["Ga", 0.3333, 0.6667, 0.2119], ["Ga", 0.3333, 0.1667, 0.2119], ["Ga", 0.5, 0.5, 0.2119], ["Ga", 0.6667, 0.8333, 0.2119], ["Ga", 0.5, 0.0, 0.2119], ["Ga", 0.6667, 0.3333, 0.2119], ["Ga", 0.8333, 0.6667, 0.2119], ["Ga", 0.8333, 0.1667, 0.2119], ["N", 0.1667, 0.6667, 0.225], ["N", 0.3333, 1.0, 0.225], ["N", 0.1667, 0.1667, 0.225], ["N", 0.3333, 0.5, 0.225], ["N", 0.5, 0.8333, 0.225], ["N", 0.5, 0.3333, 0.225], ["N", 0.6667, 0.6667, 0.225], ["N", 0.8333, 1.0, 0.225], ["N", 0.6667, 0.1667, 0.225], ["N", 0.8333, 0.5, 0.225], ["N", 0.0, 0.8333, 0.225], ["N", 1.0, 0.3333, 0.225], ["H", 0.3333, 1.0, 0.2458], ["H", 0.1667, 0.1667, 0.2458], ["H", 0.3333, 0.5, 0.2458], ["H", 0.5, 0.8333, 0.2458], ["H", 0.6667, 0.6667, 0.2458], ["H", 0.6667, 0.1667, 0.2458], ["H", 0.8333, 0.5, 0.2458], ["H", 0.0, 0.8333, 0.2458], ["H", 1.0, 0.3333, 0.2458], ["O", 0.9527, 0.4449, 0.61], ["Sr", 0.1351, 0.002, 0.8294], ["Sr", 0.3172, 0.9814, 0.9331], ["Al", 0.202, 0.8886, 0.6779], ["Sr", 0.6141, 0.2649, 0.8776], ["O", 0.8236, 0.4792, 0.6615], ["O", 0.4917, 0.3336, 0.6581], ["O", 0.1204, 0.2044, 0.7578], ["Al", 0.5061, 0.8601, 0.8862], ["O", 0.4589, 0.9759, 0.7203], ["O", 0.8802, 0.9109, 0.9121], ["O", 0.8733, 0.2409, 0.7578], ["Al", 0.3787, 0.3428, 0.8375], ["O", 0.3038, 0.2415, 0.8084], ["Sr", 0.4687, 0.8, 0.6371], ["O", 0.5531, 0.3814, 0.8385], ["O", 0.2809, 0.7841, 0.6759], ["Sr", 0.576, 0.2013, 0.6852], ["Sr", 0.0682, 0.9514, 0.7541], ["O", 0.1675, 0.0532, 0.9105], ["O", 0.9273, 0.7978, 0.8016], ["O", 0.1667, 0.3077, 0.9017], ["O", 0.2773, 0.2209, 0.8627], ["O", 0.9976, 0.7402, 0.9161], ["O", 0.9591, 0.9497, 0.8633], ["Al", 0.4391, 0.8507, 0.6951], ["O", 0.8743, 0.1597, 0.609], ["Al", 0.9923, 0.6914, 0.9502], ["O", 0.8117, 0.3743, 0.9102], ["O", 0.4333, 0.6908, 0.7027], ["O", 0.8569, 0.0222, 0.6596], ["Al", 0.3089, 0.8905, 0.8622], ["O", 0.6566, 0.3408, 0.9601], ["O", 0.4415, 0.301, 0.9136], ["O", 0.103, 0.5193, 0.8465], ["Sr", 0.4839, 0.4998, 0.6872], ["O", 0.5453, 0.0163, 0.7924], ["O", 0.8841, 0.6633, 0.6112], ["Al", 0.3208, 0.4913, 0.6206], ["Al", 0.3335, 0.0193, 0.6238], ["O", 0.1487, 0.8184, 0.9642], ["Al", 0.3685, 0.8917, 0.7987], ["O", 0.9721, 0.6849, 0.7531], ["O", 0.7333, 0.8978, 0.71], ["Al", 0.2683, 0.2239, 0.8984], ["O", 0.6658, 0.3802, 0.6093], ["Sr", 0.1726, 0.5111, 0.6867], ["O", 0.321, 0.711, 0.8055], ["Sr", 0.9052, 0.6166, 0.7036], ["O", 0.6713, 0.7877, 0.8129], ["Al", 0.387, 0.6629, 0.7372], ["Sr", 0.7049, 0.0335, 0.8277], ["O", 0.4473, 0.3558, 0.7481], ["Al", 0.499, 0.3417, 0.6238], ["O", 0.7166, 0.6886, 0.8797], ["Al", 0.032, 0.8988, 0.8956], ["O", 0.3612, 0.1715, 0.9637], ["O", 0.7731, 0.1711, 0.7042], ["Sr", 0.3056, 0.489, 0.9352], ["Al", 0.284, 0.6163, 0.8372], ["O", 0.2536, 0.3287, 0.7055], ["O", 0.9213, 0.5378, 0.8054], ["Al", 0.2742, 0.3347, 0.7413], ["O", 0.3677, 0.1796, 0.6082], ["Al", 0.9929, 0.2145, 0.7786], ["Sr", 0.699, 0.6867, 0.9303], ["Al", 0.6323, 0.4605, 0.7447], ["O", 0.8223, 0.2923, 0.8441], ["Al", 0.8151, 0.3554, 0.9455], ["O", 0.1817, 0.9126, 0.7134], ["O", 0.8355, 0.2189, 0.9598], ["Al", 0.5011, 0.8235, 0.9513], ["Al", 0.0033, 0.3231, 0.624], ["O", 0.0364, 0.349, 0.803], ["Al", 0.4913, 0.3243, 0.9487], ["O", 0.5489, 0.7457, 0.753], ["O", 0.4566, 0.4613, 0.6073], ["O", 0.4997, 0.4808, 0.9603], ["O", 0.6554, 0.8316, 0.9627], ["Sr", 0.471, 0.5816, 0.7911], ["Al", 0.295, 0.8916, 0.7372], ["O", 0.9668, 0.517, 0.9591], ["O", 0.4857, 0.7746, 0.9167], ["Sr", 0.0887, 0.5436, 0.7654], ["O", 0.1618, 0.3486, 0.6074], ["O", 0.8225, 0.8671, 0.7583], ["Al", 0.8365, 0.9968, 0.625], ["O", 0.315, 0.0363, 0.6584], ["O", 0.1408, 0.8487, 0.872], ["O", 0.9917, 0.4651, 0.7189], ["O", 0.7038, 0.3607, 0.7299], ["O", 0.2715, 0.7249, 0.739], ["O", 0.0379, 0.8293, 0.6614], ["Sr", 0.6617, 0.011, 0.7506], ["Al", 0.794, 0.8706, 0.88], ["Sr", 0.499, 0.2334, 0.7926], ["O", 0.6791, 0.6081, 0.7226], ["O", 0.6817, 0.8656, 0.6103], ["O", 0.284, 0.9381, 0.7713], ["O", 0.3216, 0.6339, 0.6051], ["Al", 0.7489, 0.0207, 0.6863], ["O", 0.0501, 0.3218, 0.6565], ["Al", 0.8222, 0.8738, 0.7939], ["O", 0.9087, 0.0582, 0.7993], ["Sr", 0.0856, 0.2808, 0.8544], ["Sr", 0.9937, 0.5726, 0.8854], ["O", 0.3492, 0.6773, 0.9642], ["Sr", 0.7312, 0.6244, 0.8363], ["Al", 0.8318, 0.4908, 0.6272], ["O", 0.2947, 0.4983, 0.752], ["O", 0.3308, 0.9552, 0.829], ["O", 0.578, 0.9627, 0.6732], ["O", 0.3584, 0.7534, 0.8629], ["Al", 0.6967, 0.7692, 0.7339], ["O", 0.6755, 0.9309, 0.8731], ["O", 0.495, 0.9728, 0.9612], ["Al", 0.843, 0.3125, 0.7275], ["O", 0.1511, 0.3064, 0.9627], ["O", 0.4607, 0.9857, 0.6103], ["Al", 0.9537, 0.4202, 0.8234], ["O", 0.3625, 0.5461, 0.6531], ["Sr", 0.1259, 0.1648, 0.6708], ["Al", 0.0084, 0.8278, 0.6266], ["O", 0.4519, 0.9916, 0.8851], ["Sr", 0.9806, 0.1397, 0.9335], ["O", 0.3433, 0.4904, 0.8369], ["O", 0.6911, 0.5289, 0.7781], ["O", 0.8455, 0.6834, 0.9646], ["O", 0.9698, 0.9587, 0.6122], ["Al", 0.8785, 0.6372, 0.783], ["O", 0.1714, 0.881, 0.6093]]}, "structure_after_r2scan": {"lattice_angstrom": [[9.567, 5.524, 0.0], [-9.567, 5.524, 0.0], [0.0, 0.0, 49.022]], "sites_fractional": [["Ga", 0.9977, 0.4951, 0.5732], ["Ga", 0.1689, 0.8356, 0.5718], ["Ga", 0.9992, 0.994, 0.5734], ["Ga", 0.1677, 0.333, 0.5702], ["Ga", 0.3328, 0.6643, 0.5699], ["Ga", 0.3368, 0.1677, 0.5705], ["Ga", 0.4983, 0.4976, 0.5703], ["Ga", 0.6686, 0.8353, 0.5739], ["Ga", 0.4976, 0.9975, 0.574], ["Ga", 0.6673, 0.3348, 0.5723], ["Ga", 0.8374, 0.6638, 0.5737], ["Ga", 0.8373, 0.1643, 0.5724], ["N", 0.1624, 0.665, 0.5599], ["N", 0.3346, 0.9997, 0.5584], ["N", 0.1652, 0.1623, 0.5601], ["N", 0.3337, 0.4973, 0.5569], ["N", 0.5026, 0.8347, 0.5594], ["N", 0.5026, 0.3332, 0.5579], ["N", 0.6702, 0.6669, 0.5611], ["N", 0.8364, 0.9985, 0.5592], ["N", 0.6683, 0.1659, 0.5613], ["N", 0.8346, 0.499, 0.5593], ["N", 0.9994, 0.8305, 0.5594], ["N", 0.9998, 0.3325, 0.5586], ["Ga", 0.1653, 0.6662, 0.5196], ["Ga", 0.3339, 0.9997, 0.5191], ["Ga", 0.1659, 0.1654, 0.5195], ["Ga", 0.3334, 0.4996, 0.5182], ["Ga", 0.5012, 0.8345, 0.5197], ["Ga", 0.5007, 0.3334, 0.5187], ["Ga", 0.6679, 0.6676, 0.5202], ["Ga", 0.8339, 0.9997, 0.5196], ["Ga", 0.6666, 0.1663, 0.5203], ["Ga", 0.8337, 0.5003, 0.5196], ["Ga", 0.9996, 0.833, 0.5196], ["Ga", 0.9996, 0.3335, 0.5192], ["N", 0.0, 0.5, 0.5063], ["N", 0.1667, 0.8333, 0.5063], ["N", 0.0, 0.0, 0.5063], ["N", 0.1667, 0.3333, 0.5063], ["N", 0.3333, 0.6667, 0.5063], ["N", 0.3333, 0.1667, 0.5063], ["N", 0.5, 0.5, 0.5063], ["N", 0.6667, 0.8333, 0.5063], ["N", 0.5, 0.0, 0.5063], ["N", 0.6667, 0.3333, 0.5063], ["N", 0.8333, 0.6667, 0.5063], ["N", 0.8333, 0.1667, 0.5063], ["Ga", 0.0, 0.5, 0.4664], ["Ga", 0.1667, 0.8333, 0.4664], ["Ga", 0.0, 0.0, 0.4664], ["Ga", 0.1667, 0.3333, 0.4664], ["Ga", 0.3333, 0.6667, 0.4664], ["Ga", 0.3333, 0.1667, 0.4664], ["Ga", 0.5, 0.5, 0.4664], ["Ga", 0.6667, 0.8333, 0.4664], ["Ga", 0.5, 0.0, 0.4664], ["Ga", 0.6667, 0.3333, 0.4664], ["Ga", 0.8333, 0.6667, 0.4664], ["Ga", 0.8333, 0.1667, 0.4664], ["N", 0.1667, 0.6667, 0.4533], ["N", 0.3333, 1.0, 0.4533], ["N", 0.1667, 0.1667, 0.4533], ["N", 0.3333, 0.5, 0.4533], ["N", 0.5, 0.8333, 0.4533], ["N", 0.5, 0.3333, 0.4533], ["N", 0.6667, 0.6667, 0.4533], ["N", 0.8333, 1.0, 0.4533], ["N", 0.6667, 0.1667, 0.4533], ["N", 0.8333, 0.5, 0.4533], ["N", 0.0, 0.8333, 0.4533], ["N", 1.0, 0.3333, 0.4533], ["Ga", 0.1667, 0.6667, 0.4134], ["Ga", 0.3333, 1.0, 0.4134], ["Ga", 0.1667, 0.1667, 0.4134], ["Ga", 0.3333, 0.5, 0.4134], ["Ga", 0.5, 0.8333, 0.4134], ["Ga", 0.5, 0.3333, 0.4134], ["Ga", 0.6667, 0.6667, 0.4134], ["Ga", 0.8333, 1.0, 0.4134], ["Ga", 0.6667, 0.1667, 0.4134], ["Ga", 0.8333, 0.5, 0.4134], ["Ga", 0.0, 0.8333, 0.4134], ["Ga", 1.0, 0.3333, 0.4134], ["N", 0.0, 0.5, 0.4003], ["N", 0.1667, 0.8333, 0.4003], ["N", 0.0, 0.0, 0.4003], ["N", 0.1667, 0.3333, 0.4003], ["N", 0.3333, 0.6667, 0.4003], ["N", 0.3333, 0.1667, 0.4003], ["N", 0.5, 0.5, 0.4003], ["N", 0.6667, 0.8333, 0.4003], ["N", 0.5, 0.0, 0.4003], ["N", 0.6667, 0.3333, 0.4003], ["N", 0.8333, 0.6667, 0.4003], ["N", 0.8333, 0.1667, 0.4003], ["Ga", 0.0, 0.5, 0.3604], ["Ga", 0.1667, 0.8333, 0.3604], ["Ga", 0.0, 0.0, 0.3604], ["Ga", 0.1667, 0.3333, 0.3604], ["Ga", 0.3333, 0.6667, 0.3604], ["Ga", 0.3333, 0.1667, 0.3604], ["Ga", 0.5, 0.5, 0.3604], ["Ga", 0.6667, 0.8333, 0.3604], ["Ga", 0.5, 0.0, 0.3604], ["Ga", 0.6667, 0.3333, 0.3604], ["Ga", 0.8333, 0.6667, 0.3604], ["Ga", 0.8333, 0.1667, 0.3604], ["N", 0.1667, 0.6667, 0.3474], ["N", 0.3333, 1.0, 0.3474], ["N", 0.1667, 0.1667, 0.3474], ["N", 0.3333, 0.5, 0.3474], ["N", 0.5, 0.8333, 0.3474], ["N", 0.5, 0.3333, 0.3474], ["N", 0.6667, 0.6667, 0.3474], ["N", 0.8333, 1.0, 0.3474], ["N", 0.6667, 0.1667, 0.3474], ["N", 0.8333, 0.5, 0.3474], ["N", 0.0, 0.8333, 0.3474], ["N", 1.0, 0.3333, 0.3474], ["H", 0.3333, 1.0, 0.3266], ["H", 0.1667, 0.1667, 0.3266], ["H", 0.3333, 0.5, 0.3266], ["H", 0.5, 0.8333, 0.3266], ["H", 0.6667, 0.6667, 0.3266], ["H", 0.6667, 0.1667, 0.3266], ["H", 0.8333, 0.5, 0.3266], ["H", 0.0, 0.8333, 0.3266], ["H", 1.0, 0.3333, 0.3266], ["Ga", 0.9991, 0.5044, 0.9985], ["Ga", 0.1689, 0.8352, 0.0004], ["Ga", 0.0008, 0.0012, 0.0074], ["Ga", 0.1655, 0.3343, 0.9983], ["Ga", 0.3336, 0.6679, 0.0007], ["Ga", 0.3356, 0.1668, 0.0003], ["Ga", 0.4991, 0.5012, 0.9988], ["Ga", 0.6656, 0.8346, 1.0], ["Ga", 0.4995, 0.9999, 0.9988], ["Ga", 0.6639, 0.3352, 0.9996], ["Ga", 0.8305, 0.6678, 0.0015], ["Ga", 0.8335, 0.1789, 0.9969], ["N", 0.1648, 0.6662, 0.013], ["N", 0.3341, 0.0001, 0.0133], ["N", 0.169, 0.1683, 0.0133], ["N", 0.3331, 0.4993, 0.0127], ["N", 0.5009, 0.8359, 0.014], ["N", 0.5005, 0.3365, 0.0134], ["N", 0.6643, 0.6678, 0.0132], ["N", 0.8346, 0.0082, 0.0114], ["N", 0.665, 0.1686, 0.0121], ["N", 0.8317, 0.4999, 0.0131], ["N", 0.0006, 0.8344, 0.0145], ["N", 0.0003, 0.3388, 0.0122], ["Ga", 0.1661, 0.6657, 0.0526], ["Ga", 0.3341, 0.9999, 0.0527], ["Ga", 0.1694, 0.1693, 0.0534], ["Ga", 0.3337, 0.4999, 0.0523], ["Ga", 0.4996, 0.8339, 0.0529], ["Ga", 0.5009, 0.3345, 0.0528], ["Ga", 0.6654, 0.6661, 0.0528], ["Ga", 0.8312, 0.0016, 0.0529], ["Ga", 0.6661, 0.1667, 0.0521], ["Ga", 0.8332, 0.4991, 0.0527], ["Ga", 0.0005, 0.8319, 0.0541], ["Ga", 0.0001, 0.3345, 0.052], ["N", 0.0, 0.5, 0.066], ["N", 0.1667, 0.8333, 0.066], ["N", 0.0, 0.0, 0.066], ["N", 0.1667, 0.3333, 0.066], ["N", 0.3333, 0.6667, 0.066], ["N", 0.3333, 0.1667, 0.066], ["N", 0.5, 0.5, 0.066], ["N", 0.6667, 0.8333, 0.066], ["N", 0.5, 0.0, 0.066], ["N", 0.6667, 0.3333, 0.066], ["N", 0.8333, 0.6667, 0.066], ["N", 0.8333, 0.1667, 0.066], ["Ga", 0.0, 0.5, 0.106], ["Ga", 0.1667, 0.8333, 0.106], ["Ga", 0.0, 0.0, 0.106], ["Ga", 0.1667, 0.3333, 0.106], ["Ga", 0.3333, 0.6667, 0.106], ["Ga", 0.3333, 0.1667, 0.106], ["Ga", 0.5, 0.5, 0.106], ["Ga", 0.6667, 0.8333, 0.106], ["Ga", 0.5, 0.0, 0.106], ["Ga", 0.6667, 0.3333, 0.106], ["Ga", 0.8333, 0.6667, 0.106], ["Ga", 0.8333, 0.1667, 0.106], ["N", 0.1667, 0.6667, 0.119], ["N", 0.3333, 1.0, 0.119], ["N", 0.1667, 0.1667, 0.119], ["N", 0.3333, 0.5, 0.119], ["N", 0.5, 0.8333, 0.119], ["N", 0.5, 0.3333, 0.119], ["N", 0.6667, 0.6667, 0.119], ["N", 0.8333, 1.0, 0.119], ["N", 0.6667, 0.1667, 0.119], ["N", 0.8333, 0.5, 0.119], ["N", 0.0, 0.8333, 0.119], ["N", 1.0, 0.3333, 0.119], ["Ga", 0.1667, 0.6667, 0.1589], ["Ga", 0.3333, 1.0, 0.1589], ["Ga", 0.1667, 0.1667, 0.1589], ["Ga", 0.3333, 0.5, 0.1589], ["Ga", 0.5, 0.8333, 0.1589], ["Ga", 0.5, 0.3333, 0.1589], ["Ga", 0.6667, 0.6667, 0.1589], ["Ga", 0.8333, 1.0, 0.1589], ["Ga", 0.6667, 0.1667, 0.1589], ["Ga", 0.8333, 0.5, 0.1589], ["Ga", 0.0, 0.8333, 0.1589], ["Ga", 1.0, 0.3333, 0.1589], ["N", 0.0, 0.5, 0.172], ["N", 0.1667, 0.8333, 0.172], ["N", 0.0, 0.0, 0.172], ["N", 0.1667, 0.3333, 0.172], ["N", 0.3333, 0.6667, 0.172], ["N", 0.3333, 0.1667, 0.172], ["N", 0.5, 0.5, 0.172], ["N", 0.6667, 0.8333, 0.172], ["N", 0.5, 0.0, 0.172], ["N", 0.6667, 0.3333, 0.172], ["N", 0.8333, 0.6667, 0.172], ["N", 0.8333, 0.1667, 0.172], ["Ga", 0.0, 0.5, 0.2119], ["Ga", 0.1667, 0.8333, 0.2119], ["Ga", 0.0, 0.0, 0.2119], ["Ga", 0.1667, 0.3333, 0.2119], ["Ga", 0.3333, 0.6667, 0.2119], ["Ga", 0.3333, 0.1667, 0.2119], ["Ga", 0.5, 0.5, 0.2119], ["Ga", 0.6667, 0.8333, 0.2119], ["Ga", 0.5, 0.0, 0.2119], ["Ga", 0.6667, 0.3333, 0.2119], ["Ga", 0.8333, 0.6667, 0.2119], ["Ga", 0.8333, 0.1667, 0.2119], ["N", 0.1667, 0.6667, 0.225], ["N", 0.3333, 1.0, 0.225], ["N", 0.1667, 0.1667, 0.225], ["N", 0.3333, 0.5, 0.225], ["N", 0.5, 0.8333, 0.225], ["N", 0.5, 0.3333, 0.225], ["N", 0.6667, 0.6667, 0.225], ["N", 0.8333, 1.0, 0.225], ["N", 0.6667, 0.1667, 0.225], ["N", 0.8333, 0.5, 0.225], ["N", 0.0, 0.8333, 0.225], ["N", 1.0, 0.3333, 0.225], ["H", 0.3333, 1.0, 0.2458], ["H", 0.1667, 0.1667, 0.2458], ["H", 0.3333, 0.5, 0.2458], ["H", 0.5, 0.8333, 0.2458], ["H", 0.6667, 0.6667, 0.2458], ["H", 0.6667, 0.1667, 0.2458], ["H", 0.8333, 0.5, 0.2458], ["H", 0.0, 0.8333, 0.2458], ["H", 1.0, 0.3333, 0.2458], ["O", 0.9546, 0.4457, 0.6109], ["Sr", 0.1469, 0.0094, 0.8294], ["Sr", 0.3233, 0.9878, 0.9316], ["Al", 0.2068, 0.887, 0.6776], ["Sr", 0.6326, 0.2728, 0.8766], ["O", 0.8055, 0.4634, 0.6619], ["O", 0.4801, 0.3284, 0.6579], ["O", 0.1384, 0.214, 0.7578], ["Al", 0.5205, 0.8716, 0.8857], ["O", 0.4731, 0.9852, 0.7202], ["O", 0.8862, 0.916, 0.9123], ["O", 0.8887, 0.2471, 0.758], ["Al", 0.3954, 0.3527, 0.838], ["O", 0.3214, 0.2519, 0.8088], ["Sr", 0.477, 0.803, 0.6379], ["O", 0.5703, 0.3938, 0.8396], ["O", 0.2995, 0.7959, 0.6752], ["Sr", 0.6069, 0.223, 0.6837], ["Sr", 0.0821, 0.9571, 0.7538], ["O", 0.1685, 0.0566, 0.9099], ["O", 0.9416, 0.8049, 0.8018], ["O", 0.1727, 0.3133, 0.9011], ["O", 0.2872, 0.2275, 0.8624], ["O", 0.9899, 0.7342, 0.9156], ["O", 0.9551, 0.917, 0.8631], ["Al", 0.4566, 0.8629, 0.6949], ["O", 0.8807, 0.1615, 0.6095], ["Al", 0.9931, 0.6947, 0.95], ["O", 0.8231, 0.3808, 0.9107], ["O", 0.452, 0.7025, 0.7023], ["O", 0.8731, 0.0277, 0.6597], ["Al", 0.3228, 0.8978, 0.8621], ["O", 0.6606, 0.344, 0.9604], ["O", 0.4434, 0.3023, 0.914], ["O", 0.1204, 0.5312, 0.846], ["Sr", 0.5058, 0.514, 0.6866], ["O", 0.5585, 0.0282, 0.793], ["O", 0.8822, 0.6596, 0.6117], ["Al", 0.326, 0.4942, 0.6209], ["Al", 0.3322, 0.017, 0.6235], ["O", 0.1505, 0.8242, 0.9636], ["Al", 0.3813, 0.901, 0.7985], ["O", 0.9834, 0.691, 0.7531], ["O", 0.7486, 0.9069, 0.7102], ["Al", 0.2726, 0.2272, 0.8978], ["O", 0.6647, 0.376, 0.6096], ["Sr", 0.1902, 0.5173, 0.6879], ["O", 0.3367, 0.7211, 0.8051], ["Sr", 0.9178, 0.6213, 0.7042], ["O", 0.6888, 0.8006, 0.8135], ["Al", 0.4041, 0.672, 0.7368], ["Sr", 0.7216, 0.0446, 0.8274], ["O", 0.4638, 0.3643, 0.7484], ["Al", 0.4981, 0.3398, 0.6237], ["O", 0.6954, 0.6909, 0.8813], ["Al", 0.0358, 0.8959, 0.8955], ["O", 0.3657, 0.1734, 0.9639], ["O", 0.7904, 0.1798, 0.7044], ["Sr", 0.3162, 0.4944, 0.9337], ["Al", 0.3014, 0.6278, 0.8367], ["O", 0.2753, 0.3439, 0.7055], ["O", 0.935, 0.5451, 0.8051], ["Al", 0.2922, 0.3448, 0.7413], ["O", 0.3676, 0.1781, 0.608], ["Al", 0.0107, 0.2235, 0.7786], ["Sr", 0.7023, 0.6922, 0.9306], ["Al", 0.6484, 0.4693, 0.7448], ["O", 0.8432, 0.3035, 0.8447], ["Al", 0.8199, 0.3597, 0.9457], ["O", 0.1906, 0.9133, 0.713], ["O", 0.8392, 0.2232, 0.9603], ["Al", 0.5022, 0.828, 0.9513], ["Al", 0.0083, 0.3254, 0.6249], ["O", 0.0522, 0.359, 0.8027], ["Al", 0.4945, 0.3263, 0.9488], ["O", 0.5644, 0.7557, 0.7531], ["O", 0.4599, 0.4621, 0.6073], ["O", 0.5029, 0.4822, 0.9608], ["O", 0.655, 0.8342, 0.9631], ["Sr", 0.4893, 0.5916, 0.7911], ["Al", 0.308, 0.8977, 0.7366], ["O", 0.9688, 0.5217, 0.9599], ["O", 0.4888, 0.7862, 0.9167], ["Sr", 0.1055, 0.5552, 0.7654], ["O", 0.1664, 0.3517, 0.6077], ["O", 0.8373, 0.8773, 0.7588], ["Al", 0.8455, 0.9985, 0.6255], ["O", 0.3022, 0.0362, 0.6574], ["O", 0.1597, 0.8517, 0.8752], ["O", 0.0076, 0.4733, 0.7191], ["O", 0.7215, 0.3699, 0.7301], ["O", 0.2865, 0.7317, 0.7381], ["O", 0.0388, 0.8078, 0.6614], ["Sr", 0.674, 0.0207, 0.7507], ["Al", 0.7961, 0.8719, 0.8807], ["Sr", 0.5171, 0.2475, 0.7924], ["O", 0.6951, 0.6175, 0.7229], ["O", 0.6887, 0.8683, 0.6107], ["O", 0.2958, 0.9421, 0.7708], ["O", 0.328, 0.6375, 0.6057], ["Al", 0.767, 0.0296, 0.6864], ["O", 0.0622, 0.3311, 0.657], ["Al", 0.8394, 0.8838, 0.7943], ["O", 0.9309, 0.069, 0.8003], ["Sr", 0.1046, 0.2968, 0.8519], ["Sr", 0.019, 0.5745, 0.887], ["O", 0.3521, 0.6784, 0.9639], ["Sr", 0.7492, 0.6419, 0.8388], ["Al", 0.8295, 0.4873, 0.6278], ["O", 0.3122, 0.5081, 0.7519], ["O", 0.3378, 0.9592, 0.8289], ["O", 0.596, 0.9736, 0.6729], ["O", 0.3753, 0.7634, 0.8625], ["Al", 0.7129, 0.7793, 0.7342], ["O", 0.6923, 0.9489, 0.8736], ["O", 0.4938, 0.9751, 0.9617], ["Al", 0.8601, 0.32, 0.7278], ["O", 0.1573, 0.3149, 0.9622], ["O", 0.4622, 0.986, 0.6107], ["Al", 0.9699, 0.4312, 0.8231], ["O", 0.3721, 0.5475, 0.6533], ["Sr", 0.1733, 0.193, 0.6685], ["Al", 0.011, 0.8231, 0.6271], ["O", 0.4667, 0.0031, 0.8845], ["Sr", 0.986, 0.1476, 0.9321], ["O", 0.358, 0.4997, 0.837], ["O", 0.704, 0.5368, 0.7784], ["O", 0.8496, 0.6901, 0.9652], ["O", 0.9747, 0.956, 0.6122], ["Al", 0.8911, 0.6444, 0.7832], ["O", 0.1722, 0.8765, 0.6091]]}, "definitions": "The barrier for holes is the channel's valence edge less the insulator's, and that for electrons is the insulator's conduction edge less the channel's. By our own rule, the glass's valence edge passes over one filled level for every 20 anions, which in oxides usually puts it 0.2 to 0.7 eV under the highest, and with nitrogen can put it further. Its conduction edge passes over up to as many empty levels that are spread over fewer than ten atoms.", "notes_on_the_results": {"known_limit": "Against 12 measured cases on GaN and SiC, ten of this method's conduction edges were within about 0.8 eV, as often high as low. MgO's was about 3 eV too low, and that of an oxide of Al and Ti 1.5 eV too high. So a change in the barrier for electrons between insulators was no better than predicting none. "}, "run_times": ["r²SCAN and HSE06 on the channel's crystal (4 atoms): 11 s on 16 vCPUs (Intel Xeon).", "melt, quench and vibrations of the glass with PET-MAD, 6 runs (115 atoms): 1,566 to 2,793 s each on 4 vCPUs (AMD EPYC).", "r²SCAN relaxation of the glass in the DFT code, 6 runs (115 atoms): 110 to 306 s each on 16 vCPUs (AMD EPYC, Intel Xeon).", "levels of the glass in the DFT code, once with HSE06 and twice with dielectric-dependent PBE0, 6 runs (115 atoms): 234 to 694 s each on 16 vCPUs (AMD EPYC, Intel Xeon).", "melt and quench of the insulator on the channel with PET-MAD, 10 runs (299 atoms): 1,103 to 1,937 s each on 16 vCPUs (AMD EPYC).", "r²SCAN relaxation of the stack in the DFT code, 10 runs (389 atoms): 391 to 664 s each on 16 vCPUs (AMD EPYC, Intel Xeon)."]}